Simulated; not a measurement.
{"formula": "Cs4TlBr6", "space_group": "R-3", "property": "electric field gradients and quadrupole couplings", "method": {"name": "r²SCAN+rVV10", "program": "dft", "known_error": "In our tests on 74 crystals, 83 quadrupole couplings of various elements lay typically 10% from the measured ones, and within 25% four times in five, though small ones can be far off."}, "notes": ["The gradients are for atoms at rest. Vzz is the tensor's principal value of largest size. A coupling is the size of eQVzz/h, for the isotope's tabulated quadrupole moment Q (Stone, IAEA, INDC(NDS)-0833, 2021). A site's number counts its element's sites in the structure's order.", "Spin–orbit coupling is left out, which can move the gradients at and beside Tl. In our tests it moved some heavy elements' by next to nothing, and Bi's in Bi₂Se₃ by over half.", "We haven't compared a gradient at Tl1 and Tl2 with measurement, so the known error doesn't cover it."], "caution": "Some of these results are doubtful; see the notes after them.", "values": {"sites": {"Cs1": {"Vzz_1e21_V_per_m2": -6.87, "asymmetry": 0.0, "isotope": "133Cs", "quadrupole_coupling_size_MHz": 0.57, "highest_NQR_line_MHz": 0.122}, "Cs2": {"Vzz_1e21_V_per_m2": -4.19, "asymmetry": 0.95, "isotope": "133Cs", "quadrupole_coupling_size_MHz": 0.347, "highest_NQR_line_MHz": 0.067}, "Tl1": {"Vzz_1e21_V_per_m2": -0.161, "asymmetry": 0.0}, "Tl2": {"Vzz_1e21_V_per_m2": -0.38, "asymmetry": 0.0}, "Br1": {"Vzz_1e21_V_per_m2": 2.76, "asymmetry": 0.83, "Vzz_axis": "towards a neighbouring Cs", "isotope": "79Br", "quadrupole_coupling_size_MHz": 20.6, "highest_NQR_line_MHz": 11.4}, "Br2": {"Vzz_1e21_V_per_m2": 28.7, "asymmetry": 0.07, "Vzz_axis": "towards a neighbouring Tl", "isotope": "79Br", "quadrupole_coupling_size_MHz": 214, "highest_NQR_line_MHz": 107}}}, "structure": {"cell": {"a": 13.605, "c": 17.228}, "sites": [["Cs", "6c", 0, 0, 0.2433], ["Cs", "18f", 0.0111, 0.3871, 0.747], ["Tl", "3a", 0, 0, 0], ["Tl", "3b", 0, 0, 0.5], ["Br", "18f", 0.0264, 0.207, 0.8903], ["Br", "18f", 0.0333, 0.8514, 0.4067]], "relaxed_in": "r²SCAN+rVV10", "starting_structure": "a guess, made by putting other elements into another crystal's structure, and relaxing or resizing it with learned potentials"}, "ground_state": {"method": "r²SCAN+rVV10", "program": "dft", "energy_above_hull_meV_per_atom": 22, "magnetic_order": "none"}, "notes_on_the_results": {"notes": ["By Löwdin's projections, Br1's p orbital along the axis of Vzz holds 1.78 electrons, and the two across it 1.82 each on average; Br2's p orbital along the axis of Vzz holds 1.62 electrons, and the two across it 1.86 each on average. These counts move charge from anions to cations, so they compare only between sites with like neighbours, and to about 0.03 electron. In our tests such counts followed large changes of a gradient, but not always those of about 10%.", "Where the asymmetry is near 1, Vzz's sign and axis say little.", "The remaining notes are on the crystal's structure and ground state.", "Learned potentials relaxed some other structures of this formula and put them higher, and DFT didn't calculate them, so one may still be lower.", "At its size, the gap in r²SCAN+rVV10 is typically 20 to 40% too narrow, by our tests, and can be under half the real one."]}, "run_times": {"this_property": ["r²SCAN+rVV10 single point with electric field gradients (22 atoms, 54 k-points): 20 s on 16 vCPUs (Intel Xeon).", "r²SCAN+rVV10 single point (22 atoms, 54 k-points): 20 s on 16 vCPUs (Intel Xeon).", "Together these used 11 vCPU-minutes."]}}